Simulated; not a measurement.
{"formula": "YbMn2SbO6", "space_group": "P2_1/c", "property": "altermagnetism and spin splitting", "method": {"name": "r²SCAN+U (U = 1.7 eV on Mn)", "program": "dft", "known_error": "Its classing of a given order agreed with a second analysis for all 137 antiferromagnets in our tests, and r²SCAN overstated the largest splitting by 40% in the one metal that we set against photoemission (Yang et al., arXiv:2405.12575)."}, "notes": ["The remaining notes are on the crystal's structure and ground state.", "r²SCAN binds trivalent Yb too weakly, by about 0.6 eV for each Yb atom beyond its usual error, and divalent YbCl₂ by 0.4, in our tests against measurement. It also puts Yb's filled 4f levels too high, which narrows the gap of a compound of divalent Yb or closes it.", "Beside the open 4f shell of trivalent Ce, Eu or Yb, the gap in r²SCAN+U usually opens at the 4f levels, and was 4 to 8 times too narrow in our tests on five oxides.", "r²SCAN+U can choose the wrong magnetic order, or give one to a crystal that really has none."], "structure": {"cell": {"a": 5.42, "b": 5.554, "c": 9.58, "beta": 124.31}, "sites": [["Yb", "2a", 0, 0, 0], ["Mn", "4e", 0.2439, 0.0383, 0.7419], ["Sb", "2d", 0.5, 0, 0.5], ["O", "4e", 0.1411, 0.0831, 0.2676], ["O", "4e", 0.247, 0.667, 0.0563], ["O", "4e", 0.4208, 0.1977, 0.08]], "relaxed_in": "r²SCAN+U (U = 1.7 eV on Mn)", "starting_structure": "a calculated one from the Open Quantum Materials Database"}, "values": {"is_altermagnet": true, "largest_spin_moment_within_a_sphere_μB": 4.16, "wave_type": "d", "mean_splitting_in_the_top_1_eV_of_filled_states_eV": 0.026, "mean_splitting_in_the_bottom_1_eV_of_empty_states_eV": 0.004, "largest_splitting_in_those_filled_states_eV": 0.179, "is_clearly_below_other_sorts_of_order": true, "best_other_order_less_best_altermagnet_meV_per_magnetic_atom": 1.1}, "ground_state": {"method": "r²SCAN+U", "program": "dft", "energy_above_hull_meV_per_atom": 40, "magnetic_order": "antiferromagnetic"}, "notes_on_the_results": {"notes": ["In the calculated order, Mn spins are parallel out to 3.85 Å, and opposed in all of the Mn–Mn pairs at 3.87 Å and in all at 3.90 Å. In the calculated order, Yb spins are parallel out to 5.42 Å, and opposed in 4/5 of the Yb–Yb pairs at 5.54 Å and in none at 7.76 Å. The real crystal's pattern can be another.", "It is an altermagnet, of d-wave type. No translation or inversion takes one spin's atoms to the other's, but a twofold screw rotation does. So the two spins' bands are split, with a sign that changes across two surfaces through Γ. Of the orders that were searched, the best that isn't an altermagnet lies 1.1 meV per Yb or Mn atom higher. That compares the best order of each sort on the structure and k-points of the search's rougher runs, and so leaves out what each gains by relaxing. An order that alternates from cell to cell is no altermagnet. For each of the 7 distinct ways to double the cell, the one that is most like this order was also run, with no atom moved from this order's own relaxed structure. The lowest of those, which alternates across the (1 1 −1) planes, lies 2 meV per Yb or Mn atom higher. The energy that is given for the best other order counts the lowest of the doubled cells too.", "The splittings leave out spin–orbit coupling, and are between each band and the same band of the other spin at its k-point. A mean splitting is over a mesh of 1,009 k-points that is skewed to keep off the planes where symmetry allows no splitting. The largest splitting found in the top 1 eV of the filled states is 0.18 eV, between −0.20 and −0.03 eV from the valence top, at a point near k = (0.39, 0.28, −0.12). Bands are paired in order of energy, which understates a splitting where they cross. Here k is in the reciprocal axes of the conventional cell."]}, "run_times": {"this_property": ["r²SCAN+U single point with band energies, 2 runs (20 atoms, 168 k-points, bands at 252 k-points, spin-polarised): 2.2 to 5.7 min each on 16 vCPUs.", "r²SCAN+U single point, 8 runs (spin-polarised): from 2.2 min to 8.8 min (both of those: 40 atoms, 48 k-points) on 16 vCPUs, summing to 33 min.", "Together these used 11 vCPU-hours."]}}